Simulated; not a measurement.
{"formula": "Sr2GaSbSe5", "space_group": "Cmc2_1", "property": "effective masses", "method": {"name": "r²SCAN+rVV10 without spin–orbit coupling or phonons, as the bare bands' conductivity masses, averaged over each edge's carriers at 300 K", "program": "The DFT code and BoltzTraP2 26.3.1", "known_error": "In our tests against HSE06 with spin–orbit coupling, r²SCAN's mean masses were 8% off for the electrons of 12 semiconductors and 13% off for the holes of nine, which were mostly too light."}, "notes": ["A carrier's mass is the harmonic mean over directions.", "The distance to the next band is the least at one k-point, among the states within 0.1 eV of the edge.", "Spin–orbit coupling on its heavy atoms can change the masses markedly.", "Coordinates of k are in the reciprocal axes of the conventional cell.", "The remaining notes are on the crystal's structure and ground state.", "Without spin–orbit coupling, a narrow gap in r²SCAN+rVV10 of a compound of Sb, Te, Hg or Tl can be too wide as well as too narrow."], "structure": {"cell": {"a": 4.092, "b": 18.335, "c": 12.836}, "sites": [["Sr", "4a", 0, 0.1137, 0], ["Sr", "4a", 0, 0.1254, 0.3597], ["Ga", "4a", 0, 0.4445, 0.2582], ["Sb", "4a", 0, 0.2075, 0.655], ["Se", "4a", 0, 0.0323, 0.6548], ["Se", "4a", 0, 0.2863, 0.0054], ["Se", "4a", 0, 0.3176, 0.3183], ["Se", "4a", 0, 0.3506, 0.6782], ["Se", "4a", 0, 0.4943, 0.9204]], "relaxed_in": "r²SCAN+rVV10", "starting_structure": "a calculated one from the Alexandria database"}, "values": {"electron_mass_mₑ": 0.25, "electron_masses_by_direction_mₑ": {"along a": 0.14, "along c": 0.32, "along b": 0.57}, "electron_density_of_states_mass_mₑ": 0.28, "effective_density_of_conduction_states_at_300_K_per_cm3": 3.7e+18, "conduction_bottom_at": "Γ", "distance_to_the_next_conduction_band_eV": 0.5, "hole_mass_mₑ": 0.56, "hole_masses_by_direction_mₑ": {"along a": 0.39, "along c": 0.58, "along b": 0.96}, "hole_density_of_states_mass_mₑ": 0.88, "effective_density_of_valence_states_at_300_K_per_cm3": 2.1e+19, "valence_top_at": "near k = (0.23, 1, 0)", "distance_to_the_next_valence_band_eV": 0.28}, "ground_state": {"method": "r²SCAN+rVV10", "program": "dft", "energy_above_hull_meV_per_atom": 9, "magnetic_order": "none"}, "run_times": {"this_property": ["r²SCAN+rVV10 single point with band energies, 7 runs (18 atoms, 80 k-points): from 16 s (bands at 1 k-point) to 2.0 min (bands at 320 k-points) on 16 vCPUs (AMD EPYC), summing to 7.2 min.", "BoltzTraP2, band interpolation and Boltzmann transport (18 atoms, 4 bands, 499 irreducible k-points): 11 s on 4 vCPUs (AMD EPYC).", "Together these used 1.9 vCPU-hours."]}}